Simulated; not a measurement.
{"formula": "Ca2MnO4", "space_group": "Cmce", "property": "magnetic ground state among collinear orders", "method": {"name": "r²SCAN+U (U = 1.7 eV on Mn)", "program": "dft", "known_error": "On oxides and halides with a U in our tests, it told rightly whether a magnet has a net moment or is an antiferromagnet in 158 of 184, missed measured ordered moments by 0.3 μB on average, and gave an order to 10 of 11 that really have none. Its competing phases and elements may have used any of our builds. Put on one zero, their energies agreed within 0.13 meV per atom in nine of ten, but about one magnetic run in fifty ended in another state."}, "notes": ["The moments are spins alone, and a site's is that within a sphere whose radius is about 0.4 of its atom's shortest bond.", "In our tests on oxides, the gap in r²SCAN with a U missed measured ones by 0.5 eV on average, and was about as often too wide as too narrow."], "caution": "Some of these results are doubtful; see the notes after them.", "structure": {"cell": {"a": 12.068, "b": 5.169, "c": 5.169}, "sites": [["Ca", "8d", 0.3514, 0, 0], ["Mn", "4a", 0, 0, 0], ["O", "8d", 0.161, 0, 0], ["O", "8f", 0, 0.2053, 0.2947]], "relaxed_in": "r²SCAN+U (U = 1.7 eV on Mn)", "starting_structure": "a calculated one from the Open Quantum Materials Database"}, "values": {"magnetic_order": "antiferromagnetic", "kind_of_order_is_decided_in_this_method": true, "net_moment_μB_per_formula_unit": 0.0, "site_moments_μB": {"Mn": [2.49, -2.49]}, "list_of_orders": [{"order": "the ground state's order (spins opposed in all of the Mn–Mn pairs at 3.66 Å, none at 5.18 Å and half at 6.57 Å)", "energy_meV_per_magnetic_atom": -30}, {"order": "spins opposed in half of the Mn–Mn pairs at 3.66 Å, all at 5.18 Å and half at 6.57 Å", "energy_meV_per_magnetic_atom": -18.0}, {"order": "spins opposed in half of the Mn–Mn pairs at 3.66 Å, half at 5.18 Å and 1/4 at 6.57 Å", "energy_meV_per_magnetic_atom": -13.5}, {"order": "spins opposed in half of the Mn–Mn pairs at 3.66 Å, half at 5.18 Å and half at 6.57 Å", "energy_meV_per_magnetic_atom": -13.3}, {"order": "parallel spins", "energy_meV_per_magnetic_atom": 0}]}, "ground_state": {"method": "r²SCAN+U", "program": "dft", "energy_above_hull_meV_per_atom": 0}, "notes_on_the_results": {"notes": ["By their coarse meshes of k-points, the list's energies can be several meV off.", "Spins are opposed in all of the Mn–Mn pairs at 3.66 Å and in none at 5.17 Å. The spins form alternating (001) layers, 2.6 Å apart. The pairs that O bridges at over 140° are Mn–O–Mn at 3.66 Å (160°), all opposed.", "This is the lowest state found from nine collinear starts. The list's distances and energies, per Mn, are from rougher runs with fewer k-points, on the structure relaxed from parallel spins. With the two compared states relaxed and with the full k-points, this state lies 34 meV per Mn below parallel spins. The list leaves out further states, from −13.1 up."]}}